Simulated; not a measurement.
{"material": "amorphous Ge₂₈Sn₁₁Te₆₁", "family": "selector and phase-change alloys", "design": {"base": "Te", "second": "Sn", "second_percent": 11, "third": "Ge", "third_percent": 28, "fourth": null, "fourth_percent": 0}, "nominal_atomic_percent": {"Ge": 28.0, "Sn": 11.0, "Te": 61.0}, "method": "A learned potential (a NEP) cooled 6 melts of about 100 atoms (starting temperature 1200 K) at 0.7 to 6.3 K/ps, under 0.3 GPa, and another, PET-MAD, annealed them. r²SCAN+rVV10 then relaxed each glass's atoms and volume at 0 K. The melts were cooled under a load, which was chosen to bring six trial glasses near their measured densities. So fast a quench leaves more disorder than a real glass has, and the composition may really crystallise or unmix. The cells were relaxed in r²SCAN+rVV10 at one k-point, without spin, first by VASP and then more tightly by our DFT code, which moved a cell's atoms by up to 0.24 Å. The density, the neighbours, the spectrum and HSE06's levels are our DFT code's, of the cells as it left them. The moduli, the formation energy and any dielectric constant are VASP's, of the cells as VASP had left them. A cell counts as relaxed if no force is over 0.15 eV/Å. A learned potential proposes how the ions follow a strain or a field, and directions in which it slides are pinned. That can leave one cell's modulus a fifth too high. The moduli are Voigt's averages, an upper bound. Neighbours are counted within 0.4 Å of the sum of their covalent radii but not across four-membered rings, and their means are over the atoms. The mean bond length averages each kind of bond's median. The formation energy is from the elements' crystals and molecules, whose runs had their own cutoff and k-meshes, with no correction. The electrons' responses are plain r²SCAN's. The spectrum is our DFT code's, of independent electrons on a 2×2×2 mesh, with the empty bands raised by HSE06's shift. Tauc's line is fitted where α is 100,000 to 400,000 per cm. The index is at 1550 nm, from that spectrum alone. The index leaves out the defects' absorption, below the Tauc gap or under 0.25 eV in r²SCAN. A nearly gapless cell's index can be a fifth from the others'. The gap between a cell's HSE06 levels is left out where its gap at Γ in r²SCAN+rVV10 is under 0.25 eV, as such a cell may have a lower state with spin. In plain r²SCAN the mean gap of the cells whose HSE06 gaps are given is 0.36 eV at Γ, but 0.14 eV on the spectrum's mesh, so a gap at Γ can overstate a cell's band gap.", "check_against_measurements": {"summary": "Against measurements on chalcogenide films and glasses, this method's mean error, and its root-mean-square error in a change, were: density 3% low and 4% (32 cases, and 1 with no value); Young's modulus 14% low and 20% (32 cases); index 7% high and 11% (18 cases); dielectric constant κ 4% high and 24% (8 cases, and 2 with no value); Tauc gap 22% low and 29% (27 cases). Over amorphous materials of all sorts, they were 1% high and 2% for 50 bond lengths, and 1% high and 13% for 53 coordination numbers. Between like materials the Tauc gap did no better than predicting no change. There were too few cases to judge dielectric constant κ. No formation energy or thermal conductivity was compared. The check didn't have our DFT code's relaxation, spectra and levels, so the errors with those are untested.", "properties": {"density": {"bar": "met", "least_change_taken_as_resolved": "10%"}, "Young's modulus": {"bar": "missed, with an error in a change of 20%, against a bar of 13% and 44% for predicting no change", "least_change_taken_as_resolved": "22%"}, "refractive index": {"bar": "missed, with an error in a change of 11%, against a bar of 3.5% and 22% for predicting no change", "least_change_taken_as_resolved": "13%"}, "mean bond length": {"bar": "missed, with an error in a change of 2.7% among films, against a bar of 2% and 22% for predicting no change", "least_change_taken_as_resolved": "4%"}, "mean coordination number": {"bar": "missed, with an error in a change of 13% (15% among films), against a bar of 10% and 69% for predicting no change", "least_change_taken_as_resolved": "17%"}}, "failed": {"Tauc gap, between like materials": "an error in a change of 29%, against a bar of 9% and 24% for predicting no change"}}, "density_g_per_cm3": {"mean": 5.611, "standard_error": 0.029, "cells": 6}, "youngs_modulus_gpa": null, "refractive_index": {"mean": 4.628, "standard_error": 0.076, "cells": 6}, "tauc_gap_ev": {"mean": 0.324, "standard_error": 0.059, "cells": 6}, "mean_coordination": {"mean": 2.807, "standard_error": 0.018, "cells": 6}, "mean_bond_length_angstrom": {"mean": 2.766, "standard_error": 0.007, "cells": 6}, "formation_energy_ev_per_atom": {"mean": 0.007, "standard_error": 0.003, "cells": 6}, "reuss_lower_bound_on_youngs_modulus_gpa": null, "neighbours": {"Ge": {"Ge": {"number": 0.262, "median_distance_angstrom": 2.544}, "Sn": {"number": 0.024, "median_distance_angstrom": 2.833}, "Te": {"number": 3.256, "median_distance_angstrom": 2.679}}, "Sn": {"Ge": {"number": 0.061, "median_distance_angstrom": 2.833}, "Sn": {"number": 0.03, "median_distance_angstrom": 3.132}, "Te": {"number": 3.015, "median_distance_angstrom": 2.991}}, "Te": {"Ge": {"number": 1.495, "median_distance_angstrom": 2.679}, "Sn": {"number": 0.544, "median_distance_angstrom": 2.991}, "Te": {"number": 0.377, "median_distance_angstrom": 2.871}}}, "spectrum": {"note": "Near and below the gap it includes the defect states that so fast a quench leaves. There one cell's transition can dominate, and so coarse a mesh can exaggerate it. Points that those lowest transitions dominate are left out.", "photon_energy_ev": [0.8, 1.3, 1.8, 2.3, 2.8, 3.3], "epsilon_2": [9.358, 12.986, 14.577, 15.551, 16.253, 15.917]}, "each_cells_hse06_gap_between_levels_at_gamma_ev": [0.537, null, 0.45, 0.643, 0.541, null], "hse06_shift_of_the_spectrum_ev": 0.244, "each_cells_refractive_index": [4.691, 4.34, 4.489, 4.64, 4.824, 4.808], "notes_on_the_results": {"why_null": "Values of youngs_modulus_gpa and reuss_lower_bound_on_youngs_modulus_gpa that aren't known to be sound are left out.", "remarks": ["2 of the 6 melts showed Bragg peaks at first, and ended amorphous only when cooled again, faster.", "Cell 1 gave no response to a field. As VASP had left it, its gap in r²SCAN is under 0.25 eV, which is too narrow for a finite field.", "Cell 2 gave no response to a field. As VASP had left it, its gap in r²SCAN is under 0.25 eV, which is too narrow for a finite field.", "Cell 3 gave no response to a field. As VASP had left it, its gap in r²SCAN is under 0.25 eV, which is too narrow for a finite field.", "Cell 4 gave no response to a field. As VASP had left it, its gap in r²SCAN is under 0.25 eV on the spectrum's finer mesh, which is too narrow for a finite field, and its response is left out.", "Cell 5 gave no elastic constants. They came out unstable, which this method's noise can cause.", "HSE06's highest filled and lowest empty levels at Γ may be a defect's.", "HSE06's shift is how much further apart it puts the six levels on each side of the gap, on average, than r²SCAN does.", "Tauc's line is fitted to the cells' mean r²SCAN spectrum of independent electrons, raised by HSE06's shift, where α is 100,000 to 400,000 cm⁻¹.", "The cells that have a spectrum have a mean density of 5.611 g/cm³.", "These cells' mean spectrum absorbs at the index's wavelength (α is about 80,000 cm⁻¹), so that figure is the real part."]}, "run_times": ["melt and quench on a learned NEP in LAMMPS, and an anneal on PET-MAD-S 1.6, 6 runs (100 atoms): 833 to 1,293 s each on 4 vCPUs (AMD EPYC).", "r²SCAN+rVV10 relaxation in our DFT code, 6 runs (100 atoms): 69 to 110 s each on 8 vCPUs (AMD EPYC).", "r²SCAN optical spectrum and HSE06 levels in our DFT code, 6 runs (100 atoms): 126 to 319 s each on 16 vCPUs (AMD EPYC)."]}